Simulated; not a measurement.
{"formula": "SrNi3Zn9", "space_group": "C2/m", "property": "plasma frequency and Fermi velocity", "method": {"name": "r²SCAN", "program": "The DFT code and BoltzTraP2 26.3.1", "known_error": "In our tests on 28 metals, its plasma frequencies missed the measured ones by 13% in the median and were mostly too high, most of all in the magnets Fe and FeSn, at 1.7 and 2.6 times the measured."}, "notes": ["BoltzTraP2 interpolated the bands from 6422 irreducible k-points. The sums over the Fermi surface are at 300 K, without spin–orbit coupling. The plasma frequency is Drude's, unscreened. All electrons are taken to have one mean free path λ, which isn't calculated. Correlations that make electrons heavier are left out."], "structure": {"cell": {"a": 4.951, "b": 12.487, "c": 6.673, "beta": 112.72}, "sites": [["Sr", "2a", 0, 0, 0], ["Ni", "2d", 0, 0.5, 0.5], ["Ni", "4e", 0.25, 0.25, 0], ["Zn", "2c", 0, 0, 0.5], ["Zn", "8j", 0.1122, 0.3809, 0.2279], ["Zn", "8j", 0.1868, 0.1776, 0.3409]], "relaxed_in": "r²SCAN", "starting_structure": "a calculated one from the Alexandria database"}, "values": {"plasma_frequency_eV": 4.45, "rms_fermi_velocity_1e5_m_per_s": 5.36, "resistivity_times_mean_free_path_1e-16_ohm_m2": 14.4, "lowest_plasma_frequency_eV": 4.07, "highest_plasma_frequency_eV": 5.04, "resistivity_times_mean_free_path_along_best_axis_1e-16_ohm_m2": 11.9, "resistivity_times_mean_free_path_along_worst_axis_1e-16_ohm_m2": 16.2}, "ground_state": {"method": "r²SCAN", "program": "dft", "energy_above_hull_meV_per_atom": 44, "magnetic_order": "none"}, "notes_on_the_results": {"notes": ["The plasma frequency is 5.04 eV at 13° from the normal to the ab plane, 4.18 along b and 4.07 at 13° from a, with a root mean square of 4.45. On their own k-mesh, these sums have 0.39 states per eV and atom at the Fermi level.", "The resistivity times λ is 11.9 × 10⁻¹⁶ Ω m² at 12° from the normal to the ab plane, 16.1 along b and 16.2 at 12° from a, with a harmonic mean of 14.4."]}, "run_times": {"this_property": ["r²SCAN single point with band energies, 14 runs (13 atoms, 240 k-points): from 26 s (bands at 320 k-points) to 64 s (bands at 1,195 k-points) on 16 vCPUs, summing to 8.5 min.", "BoltzTraP2, band interpolation and Boltzmann transport, 4 runs (13 atoms, 6 bands): from 6 s (124 irreducible k-points) to 40 s (2,390 irreducible k-points) on 4 vCPUs (AMD EPYC), summing to 61 s.", "BoltzTraP2, band interpolation and Boltzmann transport (13 atoms, 6 bands, 6,422 irreducible k-points): 1.7 min on 32 vCPUs (AMD EPYC).", "Together these used 3.3 vCPU-hours."]}}